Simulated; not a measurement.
{"formula": "SnAs3", "space_group": "R-3m", "property": "relaxed structure and formation energy", "method": {"name": "r²SCAN", "program": "dft", "known_error": "On compounds other than oxides and halides in our tests, it missed measured formation enthalpies by 0.06 eV per atom and volumes by 1.6% on average. Its competing phases and elements may have used any of our builds. Put on one zero, their energies agreed within 0.13 meV per atom in nine of ten, but about one magnetic run in fifty ended in another state."}, "notes": ["A learned potential took the relaxation's first steps, and DFT finished it. No distortion of lower symmetry was looked for, except any that an order of spins or orbitals brings, so the crystal may be unstable against one.", "The values with spin–orbit coupling rest on a further run, with no atom moved. All the others leave it out.", "The hull is built from a list of measured and predicted phases of these elements, in the same method. Most of those were relaxed by a learned potential and then loosely by DFT, which in a few left the potential's cell as it was.", "The states at the Fermi level are averaged over about 0.1 eV.", "Our list of phases has no other structure of this formula, so none was compared.", "r²SCAN puts grey tin, the reference for Sn, about 0.1 eV per atom too far below white tin, the metal (against the real difference in Mehl et al., arXiv:2010.07168). So a metal's formation energy can be about 0.1 eV too high for each Sn atom, as our fit to measured intermetallics also finds, with a wide scatter. That changes its energy above the hull only where elemental Sn is a competing phase."], "structure": {"cell": {"a": 7.815, "c": 11.076}, "sites": [["Sn", "6c", 0, 0, 0.2415], ["As", "18h", 0.1579, 0.8421, 0.5548]], "relaxed_in": "r²SCAN", "before_relaxation": {"source": "a calculated one, made by putting other elements into a structure from the Materials Project or the Crystallography Open Database and relaxing it with the learned potential PET-OMat", "space_group": "R-3m", "cell": {"a": 7.963, "c": 10.748}, "sites": [["Sn", "6c", 0, 0, 0.2389], ["As", "18h", 0.1572, 0.8428, 0.559]]}}, "values": {"formation_energy_eV_per_atom": -0.041, "energy_above_hull_meV_per_atom": 0, "cohesive_energy_eV_per_atom": 3.01, "band_gap_eV": 0.0, "states_at_fermi_level_per_eV_per_atom": 0.22, "unenhanced_sommerfeld_coefficient_mJ_per_K2_per_mol_of_atoms": 0.52, "density_g_per_cm3": 5.84, "volume_Å3_per_atom": 24.41, "magnetic_order": "none", "formation_energy_with_spin_orbit_eV_per_atom": -0.038, "band_gap_with_spin_orbit_eV": 0.0, "states_at_fermi_level_with_spin_orbit_per_eV_per_atom": 0.22, "dimensions_of_bonding": 3, "is_polar": false, "nearest_neighbours_Å": {"As–As": 2.46, "Sn–As": 2.78}, "neighbours": {"Sn": "6 As (3 at 2.78 and 3 at 3.11 Å)", "As": "2 As at 2.46 Å (98° apart) and 2 Sn at 2.78 and 3.11 Å"}, "lowest_mixture_of_other_formulas": [{"formula": "SnAs2", "space_group": "Pbam", "share_of_atoms": 0.75, "formation_energy_eV_per_atom": -0.054, "structure_is_by_analogy": true}, {"formula": "As", "share_of_atoms": 0.25}], "energy_above_that_mixture_meV_per_atom": 0}, "notes_on_the_results": {"notes": ["Through its 6 As, Sn shares corners with 6 Sn (Sn–As–Sn 165°).", "The formation energy is relative to grey Sn and black As (not its usual form).", "The relaxed crystal is itself among the listed phases, one built by analogy with a form of SnP₃.", "No moments survive from a start with parallel spins.", "Its electrons could fill whole bands, but these overlap the next by at least 1.99 eV."]}, "run_times": {"relaxation_and_ground_state": ["r²SCAN single point, 3 runs (8 atoms): from 5 s (175 k-points, light settings) to 11 s (175 k-points, spin-polarised, light settings) on 4 vCPUs (Intel Xeon), summing to 23 s.", "r²SCAN relaxation, 2 runs (8 atoms): 17 s (200 k-points, 9 steps) and 35 s (500 k-points, 6 steps) on 4 vCPUs.", "r²SCAN single point with band energies (8 atoms, 256 k-points, bands at 162 k-points): 22 s on 4 vCPUs (Intel Xeon 6975P-C).", "r²SCAN single point with density of states (8 atoms, 108 k-points, 864-point k-mesh for the density of states): 18 s on 4 vCPUs (Intel Xeon Platinum 8488C).", "r²SCAN+SOC single point with density of states (8 atoms, 108 k-points, 864-point k-mesh for the density of states): 62 s on 4 vCPUs (Intel Xeon 6975P-C).", "Together these used 12 vCPU-minutes."]}}